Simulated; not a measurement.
{"formula": "LaCeO2Se", "space_group": "P3m1", "property": "Bader charges", "method": {"name": "r²SCAN, with Bader's analysis of the density", "program": "our DFT code", "known_error": "In our tests on over 100 crystals, our DFT code's and VASP's mean charges of an element differed by 0.01 e in the median, and by about 0.3 e at most, in perchlorates, where our DFT code's match a calculation with all the electrons."}, "notes": ["A Bader charge is not an oxidation state: in a salt it's usually smaller, and in an alloy it also counts how the atoms share the space.", "Our own script averages the atoms' charges, and gives any maximum of the density on a bond between two like atoms of a non-metal or metalloid to those atoms.", "The remaining notes are on the crystal's structure and ground state.", "r²SCAN leaves the 4f electron of trivalent Ce at the Fermi level, which can make an insulator a metal. A partly filled 4f shell has several states in r²SCAN, and a calculation can end in one that is up to 0.1 eV per atom above the lowest.", "Beside the open 4f shell of trivalent Ce, Eu or Yb, the gap in r²SCAN usually opens at the 4f levels, and was 4 to 8 times too narrow in our tests on five oxides.", "r²SCAN can choose the wrong magnetic order, or give one to a crystal that really has none."], "caution": "The crystal's structure or ground state is in some doubt; see the notes after the results.", "values": {"mean_charges_e": {"La": 2.02, "Ce": 2.01, "O": -1.37, "Se": -1.3}, "mean_basin_volumes_Å3": {"La": 19.8, "Ce": 19.2, "O": 15.2, "Se": 32.4}}, "structure": {"cell": {"a": 4.061, "c": 7.136}, "sites": [["La", "1a", 0, 0, 0], ["Ce", "1b", "1/3", "2/3", 0.4219], ["O", "1a", 0, 0, 0.3368], ["O", "1b", "1/3", "2/3", 0.0888], ["Se", "1c", "2/3", "1/3", 0.7072]], "relaxed_in": "r²SCAN", "starting_structure": "a calculated one from the Open Quantum Materials Database"}, "ground_state": {"method": "r²SCAN", "program": "our DFT code", "energy_above_hull_meV_per_atom": 1, "magnetic_order": "ferromagnetic", "kind_of_order_is_decided_in_this_method": false}, "notes_on_the_results": {"notes": ["The remaining notes are on the crystal's structure and ground state.", "The magnetic order is undecided, since the lowest states are too close to rank with confidence.", "The gap depends on the order: in r²SCAN and on the same k-points, another state, with opposed spins and no net moment, has a gap that is 0.06 eV wider."]}, "run_times": {"this_property": ["Our DFT code, r²SCAN single point with Bader charges (5 atoms, 576 k-points, spin-polarised): 2.4 min on 4 vCPUs (Intel Xeon)."]}}